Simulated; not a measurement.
{"formula": "SrCaSi", "space_group": "Pnma", "property": "Seebeck coefficient against doping and temperature", "of": {"carriers": "electrons"}, "method": {"name": "Boltzmann equation at a constant relaxation time, on r²SCAN's bands with spin–orbit coupling", "program": "The DFT code and BoltzTraP2 26.3.1", "known_error": "In our tests on 18 doped crystals with gaps under 1 eV in r²SCAN, it missed 76 measured coefficients by 24 μV/K in the median, and nine in ten by under 100. Our checks add no k-points between the lines that a note describes, so a value can occasionally be off by several times what they show, above all where many bands cross near an edge, as in a supercell."}, "notes": ["Each mass is that of one parabolic band with as many electrons and the same conductivity or Seebeck coefficient. Those are of the electrons alone, and count the undoped crystal's own among them.", "The values without an axis are for grains of all orientations side by side.", "While one sign of carrier conducts, the coefficient depends on how the relaxation time changes with energy, and not on its length. The second set of values has scattering in proportion to the density of states, which in doped crystals missed measurements by more, nearly always falling short, and sometimes had the wrong sign.", "Doping only moves the Fermi level in the static crystal's bands, which is crude at 10²¹ per cm³. Phonon drag and polarons are left out, and whether the crystal can be so doped or so heated isn't calculated."], "caution": "Some of these results are doubtful; see the notes after them.", "values": {"net_doping_per_cm3": [1e+18, 1e+19, 1e+20, 1e+21], "seebeck_coefficient_microvolt_per_K": {"300 K": [-365, -178, -53, -43], "600 K": [-457, -267, -116, -79], "900 K": [-322, -336, -183, -108]}, "seebeck_coefficient_with_scattering_by_density_of_states_microvolt_per_K": {"300 K": [-320, -136, -20, 17], "600 K": [-401, -208, -44, 37], "900 K": [-373, -258, -81, 35]}, "seebeck_coefficient_by_axis_microvolt_per_K": {"a": {"300 K": [-377, -188, -57, -66], "600 K": [-462, -281, -132, -109], "900 K": [-135, -347, -216, -138]}, "b": {"300 K": [-363, -176, -51, -38], "600 K": [-453, -262, -107, -69], "900 K": [-348, -326, -168, -93]}, "c": {"300 K": [-368, -181, -59, -35], "600 K": [-469, -279, -135, -76], "900 K": [-418, -362, -208, -115]}}, "conductivity_over_relaxation_time_1e18_per_ohm_m_s": {"300 K": [0.1, 0.97, 7.8, 39], "600 K": [0.089, 0.86, 7.2, 37], "900 K": [0.19, 0.73, 6.0, 34]}, "conductivity_over_relaxation_time_by_axis_1e18_per_ohm_m_s": {"a": {"300 K": [0.035, 0.36, 3.3, 23], "600 K": [0.035, 0.34, 3.1, 23], "900 K": [0.1, 0.32, 2.8, 22]}, "b": {"300 K": [0.22, 2.1, 16, 64], "600 K": [0.19, 1.8, 15, 61], "900 K": [0.38, 1.5, 12, 56]}, "c": {"300 K": [0.048, 0.47, 4.0, 30], "600 K": [0.044, 0.43, 3.9, 27], "900 K": [0.096, 0.39, 3.5, 24]}}, "undoped_seebeck_coefficient_microvolt_per_K": {"600 K": -325, "900 K": -258}, "undoped_seebeck_coefficient_with_scattering_by_density_of_states_microvolt_per_K": {"600 K": -584, "900 K": -388}, "undoped_seebeck_coefficient_by_axis_microvolt_per_K": {"a": {"600 K": 126, "900 K": -8}, "b": {"600 K": -428, "900 K": -304}, "c": {"600 K": -521, "900 K": -393}}, "undoped_conductivity_over_relaxation_time_1e18_per_ohm_m_s": {"600 K": 0.0096, "900 K": 0.16}, "undoped_conductivity_over_relaxation_time_by_axis_1e18_per_ohm_m_s": {"a": {"600 K": 0.006, "900 K": 0.096}, "b": {"600 K": 0.019, "900 K": 0.31}, "c": {"600 K": 0.0041, "900 K": 0.076}}, "undoped_carriers_of_each_sign_per_cm3": {"600 K": 8.4e+16, "900 K": 1.8e+18}, "fermi_level_above_the_conduction_band_bottom_eV": {"300 K": [-0.05, 0.03, 0.19, 0.45], "600 K": [-0.15, -0.02, 0.16, 0.43], "900 K": [-0.22, -0.1, 0.11, 0.39]}, "conductivity_mass_in_electron_masses": {"300 K": [0.28, 0.29, 0.36, 0.72], "600 K": [0.32, 0.33, 0.39, 0.76], "900 K": [0.39, 0.4, 0.47, 0.83]}, "seebeck_mass_in_electron_masses": {"300 K": [0.37, 0.37, 0.39, 1.4], "600 K": [0.39, 0.39, 0.46, 1.4], "900 K": [0.48, 0.49, 0.6, 1.3]}, "highest_power_factor_over_relaxation_time_1e10_W_per_m_K2_s": {"300 K": 7.2, "600 K": 23, "900 K": 39}, "doping_at_that_power_factor_per_cm3": {"300 K": 1e+21, "600 K": 1e+21, "900 K": 1e+21}, "seebeck_coefficient_at_that_power_factor_microvolt_per_K": {"300 K": -43, "600 K": -79, "900 K": -108}, "with_a_coefficient_of_at_least_100_microvolt_per_K": {"highest_power_factor_over_relaxation_time_1e10_W_per_m_K2_s": {"300 K": 3.2, "600 K": 11}, "doping_at_that_power_factor_per_cm3": {"300 K": 2e+19, "600 K": 2e+20}, "seebeck_coefficient_at_that_power_factor_microvolt_per_K": {"300 K": -140, "600 K": -101}}, "gap_of_these_bands_eV": 0.69}, "structure": {"cell": {"a": 8.098, "b": 4.933, "c": 9.097}, "sites": [["Sr", "4c", 0.0222, 0.25, 0.1794], ["Ca", "4c", 0.1475, 0.25, 0.5744], ["Si", "4c", 0.2681, 0.25, 0.895]], "relaxed_in": "r²SCAN", "starting_structure": "a measured one from the Crystallography Open Database"}, "ground_state": {"method": "r²SCAN", "program": "dft", "energy_above_hull_meV_per_atom": 0, "magnetic_order": "none"}, "notes_on_the_results": {"notes": ["The undoped crystal's own electrons and holes change the coefficient by 10 μV/K or more up to 10¹⁹ per cm³ at 900 K, and the second set's often at heavier doping and lower temperature too. Those values hang on the gap, and on giving electrons and holes the same relaxation time. r²SCAN usually makes a gap too narrow.", "The bands have a gap of 0.69 eV, against a gap of 0.69 eV without spin–orbit coupling.", "Within 0.3 eV of their bottom, the conduction bands have minima at Γ (one valley) and at the zone-boundary point k = (0, 0.5, 0.5) (one valley, 0.30 eV higher). Here k is in the reciprocal axes of the conventional cell. Valleys with a barrier of under 15 meV between them count as one. Where two bands cross, the interpolation can make the crossing look like a valley.", "The sums count the calculated bands' states within 1.2 eV of the band edges, with BoltzTraP2's limit on the Fermi function's argument (fd._FD_XMAX) set to 60. For the second set, our script finds the mean squared velocity at each energy in bins of 0.005 meV, on up to eight randomly shifted k-meshes.", "BoltzTraP2 interpolated the bands from 630 k-points that symmetry leaves distinct, and misses further points near the edges by about 2 meV. The crystal's lattice planes lie up to 9.1 Å apart, so each k-point near a band edge was put on a line of 12 across the zone, at right angles to those planes. As a check, the sums were repeated with lines of half as many, and with a Fourier series that is smoother from one line to the next, each time with other random shifts. That changes the given tables of Seebeck coefficients and conductivities by 4% or less, with a coefficient's size taken as at least 86 μV/K and at most 500.", "The undoped values hang on the gap, and the coefficient above all on the assumption that electrons and holes have the same relaxation time. At 600 K they hold only for a perfect crystal, since a real one's defects can outnumber so few carriers. At 300 K so few carriers cross the gap that they aren't given.", "The highest power factor is sought among the dopings of 10¹⁷ to 10²¹ per cm³ that give the coefficient the carriers' own sign, and leave the Fermi level within 0.5 eV of the gap. At 300, 600 and 900 K it is still rising at one of those limits. At 300 and 600 K its coefficient is under 100 μV/K in size, so the carriers' own conduction of heat would leave a poor thermoelectric.", "The remaining notes are on the crystal's structure and ground state.", "At its size, the gap in r²SCAN is typically 20 to 40% too narrow, by our tests, and can be under half the real one."]}, "run_times": {"this_property": ["r²SCAN+SOC single point with band energies, 6 runs (12 atoms, 54 k-points): from 18 s (bands at 28 k-points) to 78 s (bands at 179 k-points) on 16 vCPUs, summing to 4.2 min.", "BoltzTraP2, band interpolation and Boltzmann transport, 3 runs (12 atoms, 17 bands): from 17 s to 29 s (both of those: 630 irreducible k-points) on 4 vCPUs (AMD EPYC), summing to 72 s.", "BoltzTraP2, band interpolation and search for valleys (12 atoms, 17 bands, 278 irreducible k-points): 6 s on 4 vCPUs (Intel Xeon).", "Together these used 72 vCPU-minutes."]}}